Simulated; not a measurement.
{"formula": "Sr3Ca", "space_group": "I4/mmm", "property": "magnetic ground state among collinear orders", "method": {"name": "r²SCAN", "program": "dft", "known_error": "On metals with no moment on V to Ni or in an f shell in our tests, it told rightly whether a magnet has a net moment or is an antiferromagnet in 4 of 7, gave moments to 7 of 18 that have no magnetic order, and made weak magnets' moments several times too large. Its competing phases and elements may have used any of our builds. Put on one zero, their energies agreed within 0.13 meV per atom in nine of ten, but about one magnetic run in fifty ended in another state."}, "notes": ["The moments are spins alone, and a site's is that within a sphere whose radius is about 0.4 of its atom's shortest bond.", "A label such as Sr1 counts that element's sites, in the structure's order."], "caution": "Some of these results are doubtful; see the notes after them.", "structure": {"cell": {"a": 5.973, "c": 11.933}, "sites": [["Sr", "2a", 0, 0, 0], ["Sr", "4d", 0, 0.5, 0.25], ["Ca", "2b", 0, 0, 0.5]], "relaxed_in": "r²SCAN", "starting_structure": "a calculated one from the Alexandria database"}, "values": {"magnetic_order": "ferromagnetic", "kind_of_order_is_decided_in_this_method": false, "net_moment_μB_per_formula_unit": 0.73, "magnetisation_T": 0.04, "site_moments_μB": {"Sr1": 0.07, "Sr2": 0.07, "Ca": 0.06}, "spin_polarisation_at_fermi_level_percent": -20, "list_of_orders": [{"order": "parallel spins", "energy_meV_per_magnetic_atom": 0}, {"order": "no moments", "energy_meV_per_magnetic_atom": 5.1}]}, "ground_state": {"method": "r²SCAN", "program": "dft", "energy_above_hull_meV_per_atom": 23}, "notes_on_the_results": {"notes": ["By their coarse meshes of k-points, the list's energies can be several meV off.", "The polarisation is averaged over about 0.1 eV, and is negative since it favours the minority spin.", "The magnetic order is undecided, since the lowest states are too close to rank with confidence. One of them has no moments, and the values are for another. DFT often gives a metal weak moments that the real one lacks, so this one's may not be real.", "This is the lowest state found from seven collinear starts. The list's distances and energies, per Sr or Ca atom, are from rougher runs with fewer k-points, on the structure to which parallel spins first relaxed. With the two compared states relaxed and with the full k-points, the best other state lies 3.9 meV per Sr or Ca atom higher."]}}